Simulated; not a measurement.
{"formula": "AsS2", "space_group": "C2", "property": "lattice thermal conductivity", "of": {"temperature_K": 300}, "method": {"name": "the phonons' Boltzmann equation with three-phonon, four-phonon and isotope scattering, and wave-like tunnelling between branches, on forces from r²SCAN+rVV10", "program": "The DFT code, phono3py 4.13 and FourPhonon 1.3, with our own scripts for the force constants", "known_error": "In our test of r²SCAN+rVV10 near 300 K on 14 crystals of layers or chains, and none of molecules, it was typically a factor of 1.4 from the measured value, and mostly too high."}, "notes": ["The conductivity is a mean over directions, for the perfect lattice as it is at 0 K, whether or not that survives to this temperature.", "The force constants were fitted to the forces in 142 randomly displaced supercells, with Born charges found by perturbation theory with r²SCAN.", "Across weak bonds the value is the least sure: in three layered crystals, other random supercells moved it by 11 to 24%, and the ratio of the best direction to the worst by up to 37%.", "The strongest bonds set the cubic forces' share, which says little of a loosely held atom.", "The carriers' medians are weighted by the heat that each mode carries, and that of the free path needn't be the product of the other two. These medians follow whichever modes still carry the heat, so more scattering can raise them.", "The carriers' speed along a direction is only its part that way, and the figures that name no direction are of the mean.", "Branches are counted from the lowest at each wavevector.", "The phonons' mesh has 750 wavevectors, and a listed mode's share of the heat is that of all its equivalent wavevectors together. The modes nearest Γ also stand for the longer waves that the mesh misses, so their shares, and those of the lowest frequencies, depend on the mesh. The four-phonon rates are sampled at random, so the lifetime and share of a mode that is scattered mostly that way can be far off.", "Tunnelling between branches is in the conductivity, and is left out of the shares of the heat and of the medians.", "The grains' walls are taken to scatter every phonon. The values by axis within one grain have the bulk crystal's tunnelling.", "An element's sites are numbered in the order in which the structure lists them.", "Wavevectors q are in the reciprocal axes of the conventional cell.", "The remaining notes are on the crystal's structure and ground state.", "The gap in r²SCAN+rVV10 is typically 20 to 30% too narrow, by our tests."], "caution": "Some of these results are doubtful; see the notes after them.", "structure": {"cell": {"a": 14.36, "b": 4.114, "c": 11.344, "beta": 122.79}, "sites": [["As", "4c", 0.1321, 0, 0.4415], ["As", "4c", 0.1837, 0.9013, 0.0598], ["S", "4c", 0.031, 0.2404, 0.9368], ["S", "4c", 0.0848, 0.3411, 0.5635], ["S", "4c", 0.1711, 0.7656, 0.8589], ["S", "4c", 0.207, 0.3655, 0.3583]], "relaxed_in": "r²SCAN+rVV10", "starting_structure": "a calculated one from the Open Quantum Materials Database"}, "values": {"conductivity_W_per_m_K": 1.3, "conductivity_by_axis_W_per_m_K": {"a": 2.2, "b": 1.4, "c": 0.92}, "principal_conductivities_W_per_m_K": [0.36, 1.4, 2.2], "isotopically_pure_conductivity_W_per_m_K": 1.3, "conductivity_in_100_nm_grains_W_per_m_K": 1.1, "conductivity_by_axis_within_one_100_nm_grain_W_per_m_K": {"a": 1.8, "b": 1.2, "c": 0.76}, "frequency_below_which_heat_is_carried_in_100_nm_grains_cm-1": {"50%": 47, "90%": 146}, "percent_of_heat_by_the_lowest_three_branches_in_100_nm_grains": 48, "lattice_thermal_diffusivity_mm2_per_s": 0.84, "isochoric_heat_capacity_MJ_per_m3_K": 1.59, "heat_carriers": {"median_free_path_nm": 14, "median_speed_km_per_s": 1.9, "median_lifetime_ps": 6.3, "percent_of_heat_capacity_that_carries_half_the_heat": 1.2}, "heat_carriers_along_the_best_direction": {"median_speed_km_per_s": 1.8, "median_lifetime_ps": 6.5, "percent_of_heat_capacity_that_carries_half_the_heat": 0.61}, "heat_carriers_along_the_worst_direction": {"median_speed_km_per_s": 1.1, "median_lifetime_ps": 8.0, "percent_of_heat_capacity_that_carries_half_the_heat": 0.26}, "frequency_below_which_heat_is_carried_cm-1": {"50%": 41, "90%": 126}, "percent_of_heat_by_frequency_cm-1": {"0 to 20": 19, "20 to 40": 30, "40 to 60": 24, "60 to 80": 9, "80 to 100": 4, "100 to 120": 1, "120 to 140": 2, "140 to 160": 2, "160 to 180": 3, "over 180": 4}, "percent_of_heat_by_branch": {"1": 18, "2": 16, "3": 21, "4": 12, "5": 10, "6": 4, "7 to 36": 19}, "modes_that_carry_the_most_heat": [{"branch": 3, "at": "q = (1/5, 0, 0)", "equivalent_wavevectors": 2, "frequency_cm-1": 26, "speed_km_per_s": 5.2, "lifetime_ps": 22, "percent_of_heat": 3.6}, {"branch": 3, "at": "q = (1/5, 1/15, 0)", "equivalent_wavevectors": 4, "frequency_cm-1": 31, "speed_km_per_s": 4.6, "lifetime_ps": 16, "percent_of_heat": 3.6}, {"branch": 3, "at": "q = (1/5, 0, −1/5)", "equivalent_wavevectors": 2, "frequency_cm-1": 25, "speed_km_per_s": 4.8, "lifetime_ps": 18, "percent_of_heat": 2.8}, {"branch": 1, "at": "q = (0, 1/15, 1/5)", "equivalent_wavevectors": 4, "frequency_cm-1": 13, "speed_km_per_s": 3.1, "lifetime_ps": 22, "percent_of_heat": 2.2}, {"branch": 3, "at": "q = (0, 1/15, 0)", "equivalent_wavevectors": 2, "frequency_cm-1": 19, "speed_km_per_s": 3.4, "lifetime_ps": 26, "percent_of_heat": 1.8}, {"branch": 3, "at": "q = (1/5, 1/15, −1/5)", "equivalent_wavevectors": 4, "frequency_cm-1": 33, "speed_km_per_s": 3.8, "lifetime_ps": 9.8, "percent_of_heat": 1.6}, {"branch": 4, "at": "q = (2/5, 0, −1/5)", "equivalent_wavevectors": 2, "frequency_cm-1": 50, "speed_km_per_s": 4.8, "lifetime_ps": 14, "percent_of_heat": 1.5}, {"branch": 2, "at": "q = (0, 1/15, 0)", "equivalent_wavevectors": 2, "frequency_cm-1": 13, "speed_km_per_s": 2.4, "lifetime_ps": 39, "percent_of_heat": 1.3}], "heat_capacity_weighted_anharmonic_linewidth_percent_of_frequency": 3.0, "cubic_forces_at_classical_thermal_displacements_percent_of_harmonic": 16, "four_phonon_percent_of_heat_carrying_phonons_scattering": 18, "tunnelling_percent_of_conductivity": 11}, "ground_state": {"method": "r²SCAN+rVV10", "program": "dft", "energy_above_hull_meV_per_atom": 16, "magnetic_order": "none"}, "notes_on_the_results": {"notes": ["The direction of the lowest principal value lies 1° from the normal to a and b.", "The conductivity would be 24% higher without four-phonon scattering, and 4% lower in the relaxation-time approximation.", "Our own correction for the longest sound waves, which phono3py's mesh samples poorly, gives 10% of the conductivity.", "Tunnelling isn't calculated again for the mean values without four-phonon scattering, with one isotope of each element and in grains, but is held at 0.14 W/(m K).", "By the fitted force constants, the lowest optical mode at Γ is 35 cm⁻¹, moving the atoms mostly along b, with 56% of its kinetic energy on As (28% on As1 and 28% on As2) and 44% on S (12% on S1 and 11% on S4); and the lowest mode of the waves that double the cell, at q = (0, 0, 1/2), is 10 cm⁻¹, with 55% of its kinetic energy on As (32% on As2 and 23% on As1) and 45% on S (13% on S1 and 13% on S3). Under 40 cm⁻¹ the fit can be off by tens of cm⁻¹, and can hide a weak instability.", "In its harmonic spectrum, by frozen waves, a mode at Γ or on the zone's boundary is too soft, beside the calculation's noise, to be sure of its frequency or that it's real."]}, "run_times": {"this_property": ["Drawing of randomly displaced supercells: 2 s on 4 vCPUs (AMD EPYC).", "r²SCAN+rVV10 single point, 146 runs: from 7 s (36 atoms, 2×2×2 k-mesh) to 49 s (60 atoms, 18 k-points) on 16 vCPUs, summing to 37 min.", "r²SCAN DFPT permittivity and Born charges with their ground state (12 atoms, 81 k-points, further k-points of its own for the field's response): 47 s on 16 vCPUs (AMD EPYC).", "phono3py and FourPhonon, phonon Boltzmann transport with three-phonon scattering and randomly sampled four-phonon processes, after a fit of force constants to given forces (12 atoms, 750 three-phonon q-points): 7.1 min on 16 vCPUs (AMD EPYC).", "Together these used 12 vCPU-hours."]}}